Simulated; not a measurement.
{"formula": "Ni5SiP", "space_group": "P4/mmm", "property": "orbital make-up of the electronic states", "method": {"name": "r²SCAN, with Löwdin's projections of the states", "program": "our DFT code", "known_error": "In our tests on 61 crystals, our DFT code and VASP agreed within 0.05 eV on a centre and 1 point on a share nine times in ten, but another choice of orbitals often changes a share by 10 to 60% of itself, and typically moves a centre by 0.1 eV, or by 0.3 for an early metal's d and 0.7 for a metal's p."}, "notes": ["Our DFT code projects the states on free atoms' orbitals, made orthogonal by Löwdin's method, and our own script averages over energy, so counts and shares are approximate.", "A shell's centre is the mean energy of the middle 80% of its filled states, over all its element's atoms, and its marks are the means around their 10% and 90% points. Its count includes its share of the bonds, so a formally empty shell has one too.", "Energies are from the Fermi level, and states are counted down to −12 eV, or −17 for Si 3p and P 3p. A shell may have gaps between its marks, so its centre is a mean and needn't be a level. Weight in a distant band can pull a mark far out, and the centre too.", "Densities of states are of both spins, and are converged to about 5%, except beside narrow peaks and in dips. Those at the Fermi level are averaged over about 0.1 eV, so beside a steep edge they take in its tail.", "The rest of the states lies in shells that aren't named, such as most elements' outer s, or in no orbital, as between the atoms. Most metals' empty p shells aren't projected on, so their neighbours' counts and shares take in part of that weight."], "values": {"filled_shells": {"Ni 3d": {"electrons_per_atom": 8.9, "centre_eV": -2.55, "lower_mark_eV": -4.7, "upper_mark_eV": -1.1}, "Si 3p": {"electrons_per_atom": 3.1, "centre_eV": -5.17, "lower_mark_eV": -7.7, "upper_mark_eV": -2.2}, "P 3p": {"electrons_per_atom": 3.9, "centre_eV": -6.06, "lower_mark_eV": -7.7, "upper_mark_eV": -2.4}}, "states_at_the_fermi_level_per_eV_per_atom": 0.6, "mean_states_per_eV_per_atom_in_ranges_from_the_fermi_level": {"−1.5 to 0 eV": 0.91, "−0.3 to 0 eV": 0.35, "0 to 0.3 eV": 0.72, "0 to 1.5 eV": 0.45}, "shares_at_the_fermi_level_percent": {"Ni 3d": 73, "Si 3p": 11, "P 3p": 7, "the rest": 9}, "states_at_the_fermi_level_per_eV_per_atom_of_its_element": {"Ni 3d": 0.62, "Si 3p": 0.45, "P 3p": 0.31}}, "structure": {"cell": {"a": 3.562, "c": 6.021}, "sites": [["Ni", "1a", 0, 0, 0], ["Ni", "4i", 0, 0.5, 0.2799], ["Si", "1c", 0.5, 0.5, 0], ["P", "1b", 0, 0, 0.5]], "relaxed_in": "r²SCAN", "starting_structure": "a calculated one from the Alexandria database"}, "ground_state": {"method": "r²SCAN", "program": "our DFT code", "energy_above_hull_meV_per_atom": 0, "magnetic_order": "none"}, "notes_on_the_results": {"notes": ["Within 1.5 eV of the Fermi level the density of states, per eV and atom and averaged over about 0.1 eV, is highest (2.40) at the lower end of that range. Within 1.5 eV of the Fermi level it is lowest (0.15) at −0.50 eV."]}, "run_times": {"this_property": ["Our DFT code, r²SCAN single point with density of states (7 atoms, 600 k-points, 3,564-point k-mesh for the density of states): 36 s on 4 vCPUs (AMD EPYC)."]}}